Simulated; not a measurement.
{"formula": "TiNbGe", "space_group": "P-62m", "property": "optical response and colour of a metal", "method": {"name": "r²SCAN", "program": "dft", "known_error": "In our tests on 21 metals, its reflectance near 633 nm missed the measured one by 4 percentage points in the median, but by 19 to 28 in copper, TiN and AuAl₂, and in an earlier test by 38 in VN."}, "notes": ["The spectrum is that of independent particles, without local fields or spin–orbit coupling. The free electrons' damping isn't calculated, but taken as 0.1 eV. The transitions between bands are smeared by 0.1 eV, and their lifetimes, which would smooth peaks and dips, are left out.", "A reflectance is a flat surface's at normal incidence, and the colour is that of its mirror reflection in daylight. They and ε are means over polarisations. The film is free-standing and has that mean ε, and the sunlight is AM1.5G. The sphere is far smaller than the wavelength, and a value for a range is a mean over photon energy. The dip is the lowest clear local minimum from 390 to 750 nm, and its place is only rough.", "The lowest plasmon is taken as the first energy at which ε₁ rises through zero with an ε₂ under 2, or under 5 if that zero is sharp. The strongest peak of energy loss can lie far higher. Over 8 eV ε₁ often grazes zero, so the plasmon can be many eV wide, and another zero could have counted. Its energy hasn't been tested against measurement."], "values": {"unscreened_plasma_energy_of_free_electrons_eV": 2.03, "least_unscreened_plasma_energy_over_polarisations_eV": 1.72, "polarisation_of_plasmon_and_onset": "across c", "lowest_plasmon_eV": 19.24, "interband_onset_eV": null, "reflectance_percent": {"450 nm": 41, "550 nm": 62, "633 nm": 63, "650 nm": 63}, "permittivity_at_633_nm": {"ε1": -4.7, "ε2": 31}, "dip_in_reflectance": {"wavelength_nm": 440, "reflectance_percent": 41}, "interband_ε2": {"0.5 eV": 60, "0.75 eV": 44, "1 eV": 35, "1.25 eV": 30, "1.5 eV": 33, "2 eV": 29, "3 eV": 14, "5 eV": 9.7}, "plasmonic_quality_−ε1/ε2_at_633_nm": 0.15, "colour_CIELAB": {"L*": 82, "a*": -2, "b*": 18, "C*": 18}, "sunlight_absorbed_by_an_opaque_piece_percent": 43, "daylight_through_a_10_nm_film_percent": 21, "width_of_hyperbolic_range_eV": 0.0, "absorption_of_a_small_sphere_in_water_um2_per_um3": {"400 to 700 nm": 14, "700 to 1350 nm": 3.4}, "mean_interband_ε2_from_800_to_2500_nm": 39}, "structure": {"cell": {"a": 6.889, "c": 3.603}, "sites": [["Ti", "3f", 0.2548, 0, 0], ["Nb", "3g", 0.5846, 0, 0.5], ["Ge", "1b", 0, 0, 0.5], ["Ge", "2c", "1/3", "2/3", 0]], "relaxed_in": "r²SCAN", "starting_structure": "a calculated one from the Open Quantum Materials Database"}, "ground_state": {"method": "r²SCAN", "program": "dft", "energy_above_hull_meV_per_atom": 0, "magnetic_order": "none"}, "notes_on_the_results": {"notes": ["The free electrons' plasma energy is 2.03 eV (2.2 across c and 1.7 along c). The plasmon is given for light polarised across c, where the crystal conducts best. That polarisation's ε₁ first rises through zero at 0.27 eV, but with an ε₂ of 73 that is too damped to count as a plasmon. The lowest zero that is sharp, or has little loss, is the plasmon at 19.24 eV.", "Up to 8 eV, the mean ε₂ of the transitions between bands has local peaks of 39 at 1.8 eV, 21 at 3.4 eV and 10 at 6.1 eV. For light polarised across c, the ε₂ of the transitions between bands is already over 1 at 0.3 eV, the lowest energy that is looked at, so no onset is given. A clear window, in which it stays under 1 just above the plasmon, is looked for only where the plasmon lies under 5 eV.", "At 633 nm, by axis, ε is −8.5 + 34i across c and 2.9 + 27i along c. Depending on the polarisation, it reflects 66% across c and 57% along c, a contrast of 9 points.", "Between 0.5 and 5 eV, a small sphere of it in water absorbs with its most prominent peak at 2.52 eV, where its cross-section for each volume is 22 μm² per μm³ and ε is −1.5 + 11i for the polarisation that absorbs most. By 5 eV that cross-section has risen further, to 50. The sphere's plasmon needs ε₁ near −3.5 and a small ε₂.", "From 5.40 eV to 6.09 eV, ε₁ is negative for one polarisation and positive for another, and that is the widest of several such stretches. But to count as hyperbolic it has to be larger in size than ε₂ in both, and no such range is 0.05 eV wide. Within that stretch it comes nearest at 5.78 eV, where ε is 1.2 + 8.5i across c and −1.2 + 7.9i along c."]}, "run_times": {"this_property": ["r²SCAN single point with independent-particle optics (9 atoms, 588 k-points, 135 bands, k·p interpolation between the k-points): 89 s on 4 vCPUs (AMD EPYC)."]}}